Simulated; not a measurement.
{"material": "A free film of α (corundum, R-3c) Al2O3 with (01-12) faces, 7 layers of cations thick, at its crystal's own lattice, bare", "series": ["A free film of α (corundum, R-3c) Al2O3 with (01-12) faces, at its crystal's own lattice, bare. What changes is the thickness.", "A free film of a compound in the phase α (corundum, R-3c) with (01-12) faces, 7 layers of cations thick, at its crystal's own lattice, bare. What changes is the compound."], "method": "Plane-wave PAW DFT in VASP 6.6.1, with static nuclei and a 600 eV cutoff, on a neutral periodic film of Al14O21 with 14 Å of vacuum and a dipole correction. It was cut from the crystal's r²SCAN+rVV10 structure (indexed on a cell of 4.750, 4.750 and 12.963 Å at 90.0°, 90.0° and 120.0°), with a face of 4.750 × 5.118 Å at 90.0°. Energies are on a 3×3 k-mesh. Levels are on a 4×4 one with Γ, which can miss a band's edge, and so are HSE06's energies, as differences from r²SCAN+rVV10's. One-shot HSE06 is HSE06's energy and levels on r²SCAN+rVV10's orbitals, without self-consistency. There is no vibrational energy, substrate or electrode. The learned potential PET-MAD, with an electrostatic term of ours, relaxed 357 arrangements of a face on 1 cut between the layers of cations, with the inside held, and then 20 whole films. With its steps, r²SCAN+rVV10 relaxed 2 structures, and this is the lowest that keeps the phase. The others ended +0.05 eV from it. No larger cell was searched, and no other phase unless the film fell into it. Every atom was free, with no symmetry. The other functionals' values are single points on that structure and on its crystal's. By our own marks, a film keeps its phase if at most a twentieth of its middle layers' bonds break, as few are new, and as vectors they lie within 0.35 Å of the crystal's on average. A bond that moves by over 1.2 Å counts as broken.", "known_errors": ["r²SCAN+rVV10's bare surface energies, as means over Wulff shapes, against 17 measured on oxides, nearly all by calorimetry on powders: 28% off on average (our mark is 25%), and 7 are too large in size; the changes between them are 79% off (mark 50%), and 37 of 49 go the right way. This missed our marks. The measurements disagree too: monoclinic ZrO2 has 3.45 J/m² by its heat of solution (Radha et al., 2009), and 1.93 by that of adsorbing water (Drazin and Castro, 2015).", "r²SCAN+rVV10's shifts of the outer atoms, against 18 from diffraction on TiO2, Al2O3, MgO and ZnO: 64% off on average (our mark is 40%), and 12 are too large in size; 16 of 18 have the right sign. This missed our marks.", "The crystals' ionisation energies in HSE06, one-shot or self-consistent, against 9 from photoemission on oxides and GaN: 7% off on average (our mark is 10%), and 3 are too large in size; the changes between them are 71% off (mark 50%), and 24 of 27 go the right way. This missed our marks.", "A search with twice the effort, from another seed, found a lower form, by over 0.02 J/m², in 0 of 40 bare films that keep their phase. The largest gain was 0.00 J/m², or 0% of their mean surface energy.", "The records give the forms so found, but a film with no such start may have missed as much.", "In PBEsol, Quantum ESPRESSO's energies for each area differ from VASP's by 1.1% on average, in 82 of our bare films.", "On average over the 27 of our bare Al2O3 films that had both, one-shot HSE06 differs from self-consistent HSE06 by 0.2% in the energy for each area, +0.06 eV (+0.8%) in the ionisation energy and -0.01 eV (-0.2%) in the gap."], "thickness_at_the_crystal's_density_nm": 1.22, "r²SCAN+rVV10_phase": "Of the 56 bonds that its middle has as cut, it has broken 0, and it has made 0 new. As vectors they lie 0.08 Å from the crystal's. The coordination there is 5.8. So it keeps its phase.", "energies": {"about": "The film's energy over that of its crystal, for the area of its two faces, so it's their mean.", "surface_energy_J_per_m2": {"r²SCAN+rVV10": 2.599, "r²SCAN": 2.354, "PBEsol": 2.224, "LDA": 2.463, "one-shot HSE06": 2.17, "spread_as_percent_of_the_main_value": 17}, "the_compound's_usual_phase": "α (corundum, R-3c)", "the_film's_energy_over_that_phase's_crystal_meV_per_cation": {"r²SCAN+rVV10": 563.4, "r²SCAN": 510.3, "PBEsol": 482.0, "LDA": 533.8, "one-shot HSE06": 470.3}}, "r²SCAN+rVV10_stress": {"about": "The film's stress beyond its crystal's, as the mean of its two faces. It's positive where a face would shrink, and x is along the cell's first axis.", "surface_stress_N_per_m": {"xx": -1.24, "yy": 0.86, "xy": -0.58}}, "levels_eV": {"the_top's_vacuum_over_the_bottom's": {"r²SCAN+rVV10": 1.88, "r²SCAN": 1.9, "PBEsol": 1.78, "LDA": 1.77}, "about_the_edges": "Against the vacuum beside each face. The film's own edges are its last filled and first empty levels, wherever in the film they lie. The crystal's edges are those of the bulk, placed by the mean potential at the middle layers' cations, so they leave out surface states and confinement.", "the_film's_own_edges": {"r²SCAN+rVV10": {"top": {"ionisation_energy": 7.65, "electron_affinity": 3.61}, "bottom": {"ionisation_energy": 5.77, "electron_affinity": 1.72}, "gap": 4.05}, "one-shot HSE06": {"top": {"ionisation_energy": 8.55, "electron_affinity": 3.49}, "bottom": {"ionisation_energy": 6.66, "electron_affinity": 1.6}, "gap": 5.06}}, "the_crystal's_edges": {"r²SCAN+rVV10": {"top": {"ionisation_energy": 9.19, "electron_affinity": 2.0}, "bottom": {"ionisation_energy": 7.31, "electron_affinity": 0.12}, "gap": 7.19}, "one-shot HSE06": {"top": {"ionisation_energy": 10.0, "electron_affinity": 1.87}, "bottom": {"ionisation_energy": 8.12, "electron_affinity": -0.01}, "gap": 8.14}}}, "r²SCAN+rVV10_structure": {"about": "Coordinations are Hoppe's effective ones, with their weighted bond lengths. An anion's charge is Bader's, with its hydrogens'. A face's anions are those down to 1.2 Å under its outer layer of cations.", "space_group_within_0.05_A": "P1", "its_cut_leaves_two_like_faces": false, "the_crystal": {"coordination": 5.8, "bond_A": 1.899, "bader_charge_e": 2.52, "anions": ["6 O on 4 cations at 1.91 Å, -1.68 e"]}, "layers_of_cations_from_the_top": {"coordination": [3.8, 5.6, 5.7, 5.8, 5.8, 5.8, 4.8], "bond_A": [1.785, 1.891, 1.897, 1.9, 1.891, 1.91, 1.852], "bader_charge_e": [2.48, 2.52, 2.52, 2.52, 2.52, 2.51, 2.5]}, "spacings_between_them_A": [1.874, 1.453, 2.047, 1.405, 2.116, 1.277], "their_changes_from_the_crystal's_percent": [-8.9, 2.7, -0.5, -0.7, 2.8, -9.8], "each_face's_anions_and_any_foreign_ones_inside": {"top": ["1 O on 2 cations at 1.71 Å, -1.60 e", "2 O on 3 cations at 1.81 Å, -1.66 e"], "bottom": ["2 O on 3 cations at 1.84 Å, -1.65 e", "2 O on 4 cations at 1.93 Å, -1.68 e"]}, "cell_A": [[4.75, 0.0, 0.0], [0.0, 5.118, 0.0], [0.0, 0.0, 25.7]], "fractional_positions": {"O": "0.7570 0.5122 0.7268; 0.1532 0.7623 0.6763; 0.3411 0.3099 0.6738; 0.8508 0.1931 0.6267; 0.6647 0.6743 0.6264; 0.3060 0.0400 0.5825; 0.1948 0.5457 0.5821; 0.8446 0.9192 0.5431; 0.6521 0.4139 0.5418; 0.3458 0.7458 0.4892; 0.1545 0.2456 0.4891; 0.8061 0.6146 0.4490; 0.6941 0.1145 0.4489; 0.1537 0.9834 0.4057; 0.3457 0.4831 0.4057; 0.6540 0.8229 0.3564; 0.8452 0.3231 0.3563; 0.1956 0.6859 0.3089; 0.3039 0.1860 0.3089; 0.8385 0.0721 0.2733; 0.6610 0.5722 0.2732", "Al": "0.4865 0.6300 0.6901; 0.9917 0.4180 0.6796; 0.0080 0.8499 0.6142; 0.4953 0.3144 0.6096; 0.5014 0.7581 0.5560; 0.9989 0.2682 0.5548; 0.9982 0.8967 0.4763; 0.5003 0.3973 0.4752; 0.4986 0.8336 0.4211; 0.0004 0.3323 0.4210; 0.0029 0.9672 0.3388; 0.4966 0.4675 0.3387; 0.5276 0.8977 0.2891; 0.9718 0.3976 0.2890"}}, "run_times": ["a crystal's r²SCAN+rVV10 relaxation in VASP, with steps from PET-MAD (10 atoms): 409 s on 8 vCPUs (AMD EPYC).", "a search of the faces with the learned potential PET-MAD, 2 runs (35 atoms): 159 to 269 s each on 16 vCPUs (AMD EPYC).", "a film's r²SCAN+rVV10 relaxation in VASP, with steps from PET-MAD, 2 runs (35 atoms): 365 to 412 s each on 16 vCPUs (AMD EPYC, Intel Xeon).", "a film's single points in VASP, in r²SCAN+rVV10, r²SCAN, PBEsol and the LDA, with Bader's charges by critic2 (35 atoms): 375 s on 16 vCPUs (AMD EPYC).", "a film's one-shot HSE06 single point in VASP, after one in r²SCAN+rVV10 (35 atoms): 357 s on 16 vCPUs (AMD EPYC).", "a crystal's single points in VASP, in r²SCAN+rVV10, r²SCAN, PBEsol and the LDA, with Bader's charges by critic2, 2 runs (10 atoms): 185 to 245 s each on 8 vCPUs (AMD EPYC, Intel Xeon).", "a crystal's one-shot HSE06 single point in VASP, after one in r²SCAN+rVV10 (10 atoms): 186 s on 16 vCPUs (AMD EPYC).", "a crystal's one-shot HSE06 single point in VASP, after one in r²SCAN+rVV10 (10 atoms): 212 s on 8 vCPUs (AMD EPYC)."]}